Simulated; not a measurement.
{"step": "Ti(HI)(NH)* → Ti(NH)* + HI*", "face": "TiN(100)", "about": "Part of a network of reactions for the thermal atomic layer deposition of TiN on itself. The slab was cut from the crystal at rev-vdW-DF2's lattice (a = 4.230 Å), and is 6.4 Å thick, with its lowest 50% of atoms held and N and Ti outermost. In rev-vdW-DF2 it had the lowest surface energy of 6 endings with the film's own formula, of 6 low-index faces that aren't polar, each in its smallest cell. In rev-vdW-DF2's tests of this slab with Cl, CO and an adatom, a finer k-mesh than the energies' moved an energy of adsorption by up to 0.03 eV (1.4%), a wider cell (where the site was the same) by 0.010 eV (0.5%), and more held layers by 0.12 eV (6.2%), where the percentages are of those energies' mean size. Its low work function can bring the program's warning of density in the vacuum, but 7.5 Å more vacuum moved the energies of NH₃, NH₂ and Br by under 0.001 eV (0.1% of their binding). Vibrations are taken on a rigid slab, so by the reduced mass the stretch of a bond to one of its N, other than H's, can be a quarter or more too low.", "method": "Plane-wave PAW DFT in our DFT code. rev-vdW-DF2 made the structures and vibrations, from starts that learned potentials proposed, and r²SCAN+rVV10, optB88-vdW and RPBE are single points on those structures. optB88-vdW is close kin to rev-vdW-DF2, so their agreement shows little, and RPBE has no dispersion, so it binds large fragments too weakly. A star marks what is adsorbed. Each fragment is alone in its cell on a clean face, where a film that grows is crowded and rough. Energies are electronic, with no zero-point energy unless they say so. The slab is Ti48N48, with its lowest 48 atoms held, in a cell of 1.07 nm² by 25 Å, with a dipole correction. Its k-mesh is 2×2 shifted for structures and 3×3 for energies, which are extrapolated from a Gaussian smearing of 0.2 eV. Each energy had a search for lower electronic states. rev-vdW-DF2's also tested for a magnet, and the other methods have spin only where it found one. Wavenumbers are with the slab held still, so by the reduced mass the stretch of a bond to one of its atoms is too low, by up to about half where that atom is much the lighter. Reactants and products are each at their lowest found, and apart, from runs that aren't among those timed here. Atoms count as bonded within 1.22 times the sum of their covalent radii plus 0.1 Å, and hollows of different stacking aren't told apart.", "search": "The learned potential PET-MAD began 18 scans and 40 guesses with the bonds half made, and refined the lowest, which it also tried at 24 other places. Another learned potential climbed from 32 copies of the lowest tops. DFT tried 4 of the lowest paths, and a lower one may exist. Moves between sites and conformers are taken to be faster than the step. One calculator jumped between all these structures, which is the likely cause of any warning on its trajectory's energy.", "known_errors": ["Against 15 barriers of small molecules on Ru, Rh, Ir and NiAl, derived from measurements (three are those of functionals that match molecular beams, one of them RPBE), the mean absolute error was 0.41 eV (46% of the mean size) in rev-vdW-DF2, 0.50 (55%) in r²SCAN+rVV10, 0.35 (39%) in optB88-vdW and 0.16 (18%) in RPBE. On average rev-vdW-DF2 put the 7 from the gas 0.56 eV (77%) too low, the 5 splittings on the surface 0.29 eV (31%) too low and the 3 recombinations 0.28 eV (22%) too high. In rev-vdW-DF2, 29 differences between them of over 0.2 eV (0.87 on average) were 58% off, and 86% had the right sign. So rev-vdW-DF2 missed our pass mark (0.2 eV and 25%, with differences under 50% off and 85% right in sign). RPBE met it. Trends between faces are barely tested. No measured case had a halogen, a precursor or a large ligand, or was on Mo or a silicide.", "In all 26 whole reactions that were checked against tabulated enthalpies (of metal halides, carbonyls and RuO₄), all four methods put the way from the gaseous precursor to the film too far uphill, by a mean 1.6 to 1.9 eV a molecule (47% to 57% of the mean size). Their spread doesn't show this error, and how it's shared among the steps is unknown.", "A random 162 steps were searched again on PET-MAD alone, about three times as hard and from another seed. In rev-vdW-DF2 its top was over 0.1 eV lower (about 14% of a typical barrier) in 24, and that much higher in 11. Only 10 of the lower ones were converged saddles that lead to the products, and those were at most 0.5 eV lower.", "As a test of the program alone, VASP made r²SCAN+rVV10 single points on the same structures for 1099 steps of smaller fragments without spin. Its barriers differed from our DFT code's by a mean 0.004 eV (0.6% of their mean size), and by at most 0.03."], "outcome": "The top is a saddle that was converged on DFT's forces, with a negative curvature along its mode. DFT relaxations from its two sides gave the structures before and after it. Those could stop at 0.05 eV/Å, so either may be a shelf and no true minimum.", "top_above_the_reactants_eV": {"rev-vdW-DF2": 0.42, "r²SCAN+rVV10": 0.48, "optB88-vdW": 0.42, "RPBE": 0.49, "range": "0.07 eV, 15% of their mean size (0.06 eV without RPBE)"}, "reaction_energy_eV": {"rev-vdW-DF2": 0.52, "r²SCAN+rVV10": 0.58, "optB88-vdW": 0.52, "RPBE": 0.61, "range": "0.09 eV, 16% of their mean size (0.06 eV without RPBE)", "signs": "agree"}, "rates": {"about": "By transition-state theory, at kT/h over the highest in free energy of the top and the two sides, with no tunnelling, diffusion or count of equivalent paths. Where two fragments meet, a constant is per site, and is to be multiplied by both coverages. The adsorbate's atoms vibrate harmonically on a rigid slab, with imaginary modes and those under 50 cm⁻¹ raised to that, which understates the entropy of what is loosely bound.", "°C": [200, 300, 400], "forward": {"rev-vdW-DF2_zero_point_change_to_the_top_eV": 0.0, "rev-vdW-DF2_prefactor_over_the_top_at_300_°C_per_s": "5.0e+12", "log10_rate_constant_per_s": {"rev-vdW-DF2": [8.1, 9.0, 9.5], "r²SCAN+rVV10": [7.4, 8.5, 9.1], "optB88-vdW": [8.0, 9.0, 9.6], "RPBE": [7.1, 8.3, 9.0], "range": [1.0, 0.7, 0.6], "range_without_RPBE": [0.7, 0.5, 0.5]}}, "backward": {"rev-vdW-DF2_zero_point_change_to_the_top_eV": -0.02, "rev-vdW-DF2_prefactor_over_the_top_at_300_°C_per_s": "8.1e+11", "log10_rate_constant_per_s": {"rev-vdW-DF2": [13.0, 12.9, 12.7], "r²SCAN+rVV10": [13.0, 12.9, 12.8], "optB88-vdW": [13.0, 12.9, 12.8], "RPBE": [13.0, 13.0, 12.9], "range": [0.0, 0.1, 0.2], "range_without_RPBE": [0.0, 0.0, 0.1]}}}, "in_rev-vdW-DF2": {"apart": {"Ti(HI)(NH)*": "Ti to 1 N and 4 Ti; N to 1 Ti", "Ti(NH)*": "Ti to 1 N and 4 Ti; N to 1 Ti", "HI*": "I to 1 Ti"}, "along_the_path": {"before": {"eV_against_the_top_on_the_structures_mesh": -0.43, "parting_Ti1–I2_Å": 2.7, "bonded": "Ti to 1 N and 4 Ti; N to 1 Ti"}, "top": {"eV_against_the_top_on_the_structures_mesh": 0.0, "parting_Ti1–I2_Å": 3.46, "bonded": "Ti to 1 N and 4 Ti; N to 1 Ti"}, "after": {"eV_against_the_top_on_the_structures_mesh": -0.05, "parting_Ti1–I2_Å": 4.1, "bonded": "Ti to 1 N and 4 Ti; I to 1 Ti; N to 1 Ti"}}, "at_the_top": {"bonds_to_the_slab_Å": {"Ti1–N(s)": [1.92], "Ti1–Ti(s)": [2.81, 2.86, 3.14, 3.18], "N4–Ti(s)": [2.05]}, "own_bonds_Å": {"I2–H3": 1.71, "Ti1–N4": 1.81, "N4–H5": 1.02}, "bader_charge_e": -0.09, "bader_charges_e": {"Ti1": 1.08, "I2": -0.09, "H3": -0.13, "N4": -1.31, "H5": 0.36}, "work_function_eV": {"clean": 3.17, "with_it": 3.35}, "d_band_centre_of_the_bonded_atoms_when_clean_eV": 0.79, "largest_move_of_a_slab_atom_Å": 0.21, "wavenumbers_cm-1": "31i 31 46 88 134 181 225 278 306 313 374 498 729 1655 3411", "structure_Å": "Ti1 0.00 0.00 1.96; I2 -0.47 -3.23 3.13; H3 -0.86 -4.37 4.34; N4 -1.80 -0.12 2.08; H5 -2.50 -0.41 2.77; Ti(s) -0.32 2.40 -0.10; Ti(s) -2.05 -0.18 0.04; Ti(s) 0.53 -1.92 -0.09; Ti(s) 2.24 0.68 -0.13; N(s) 0.10 0.23 0.06"}}, "notes": ["In rev-vdW-DF2, r²SCAN+rVV10, optB88-vdW, RPBE the top lies below the reactants or the products, so the barrier is only the rise to the higher of those."], "run_times": ["a search for a fragment's poses with the learned potential PET-MAD (101 atoms): 675 s on 16 vCPUs (Intel Xeon).", "a search for a step's saddles with the learned potential PET-MAD (101 atoms): 1,512 s on 16 vCPUs (Intel Xeon).", "rev-vdW-DF2 search for a saddle and its ends in our DFT code, with the learned potential PET-MAD choosing the steps, 2 runs (101 atoms): 724 to 1,993 s each on 16 vCPUs (Intel Xeon).", "rev-vdW-DF2 relaxation of a slab in our DFT code (96 atoms): 72 s on 16 vCPUs (Intel Xeon).", "rev-vdW-DF2 single point on a slab in our DFT code, with a search for lower electronic states, 3 runs (96 to 101 atoms): 53 to 512 s each on 16 vCPUs (AMD EPYC, Intel Xeon).", "r²SCAN+rVV10 single point on a slab in our DFT code, with a search for lower electronic states, 2 runs (96 to 101 atoms): 141 to 447 s each on 16 vCPUs (AMD EPYC, Intel Xeon).", "optB88-vdW single point on a slab in our DFT code, with a search for lower electronic states, 2 runs (96 to 101 atoms): 53 to 88 s each on 16 vCPUs (AMD EPYC, Intel Xeon).", "RPBE single point on a slab in our DFT code, with a search for lower electronic states, 2 runs (96 to 101 atoms): 42 to 125 s each on 16 vCPUs (AMD EPYC, Intel Xeon).", "searches for saddles and their ends with a learned potential, and not DFT (101 atoms): 19 s on one shared H100.", "rev-vdW-DF2 force constants of an adsorbate by finite differences in our DFT code (101 atoms): 671 s on 16 vCPUs (Intel Xeon)."]}